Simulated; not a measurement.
{"formula": "Pd6Cu5Ge", "space_group": "Immm", "property": "relaxed structure and formation energy", "method": {"name": "r²SCAN", "program": "dft", "known_error": "On alloys and other crystals with few anions or none in our tests, it missed measured formation enthalpies by 0.05 eV per atom and volumes by 1.5% on average. Its competing phases and elements may have used any of our builds. Put on one zero, their energies agreed within 0.13 meV per atom in nine of ten, but about one magnetic run in fifty ended in another state."}, "notes": ["A learned potential took the relaxation's first steps, and DFT finished it. No distortion of lower symmetry was looked for, except any that an order of spins or orbitals brings, so the crystal may be unstable against one.", "The hull is built from a list of measured and predicted phases of these elements, in the same method. Most of those were relaxed by a learned potential and then loosely by DFT, which in a few left the potential's cell as it was.", "In our tests the cohesive energies of 22 transition metals missed by 0.4 eV per atom on average, and a compound carries its elements' errors in proportion.", "The states at the Fermi level are averaged over about 0.1 eV.", "A label such as Pd1 counts that element's sites, in the structure's order.", "The formation energy is relative to fcc Pd (ferromagnetic in r²SCAN, unlike the real metal; the moments lower that metal by about 10 meV per Pd atom), fcc Cu and diamond Ge."], "values": {"formation_energy_eV_per_atom": -0.249, "energy_above_hull_meV_per_atom": 0, "cohesive_energy_eV_per_atom": 4.25, "band_gap_eV": 0.0, "states_at_fermi_level_per_eV_per_atom": 0.23, "unenhanced_sommerfeld_coefficient_mJ_per_K2_per_mol_of_atoms": 0.54, "density_g_per_cm3": 10.64, "volume_Å3_per_atom": 13.39, "magnetic_order": "none", "dimensions_of_bonding": 3, "is_polar": false, "nearest_neighbours_Å": {"Pd–Ge": 2.53, "Pd–Cu": 2.55}, "neighbours": {"Pd1": "2 Ge at 2.57 Å, 6 Cu (4 at 2.62 and 2 at 2.66 Å) and 5 Pd (1 at 2.91 and 4 at 2.95 Å)", "Pd2": "1 Ge at 2.53 Å, 7 Cu at 2.55 to 2.61 Å and 6 Pd (1 at 2.94, 2 at 2.95 and 3 at 3.06 Å)", "Cu1": "8 Pd (4 at 2.57 and 4 at 2.62 Å), 4 Cu at 2.99 Å and 2 Ge at 3.00 Å", "Cu2": "8 Pd (6 at 2.61 and 2 at 2.62 Å) and 6 Cu (2 at 2.90, 2 at 2.99 and 2 at 3.00 Å)", "Cu3": "8 Pd (2 at 2.55, 4 at 2.58 and 2 at 2.66 Å) and 4 Cu (2 at 2.90 and 2 at 3.00 Å)", "Ge": "8 Pd (4 at 2.53 and 4 at 2.57 Å) and 6 Cu (2 at 3.00 and 4 at 3.07 Å)"}, "lowest_mixture_of_other_formulas": [{"formula": "Pd3Cu4", "space_group": "R-3", "share_of_atoms": 0.598, "formation_energy_eV_per_atom": -0.121, "structure_is_from": "Alexandria"}, {"formula": "Pd21Ge8", "space_group": "I4_1/a", "share_of_atoms": 0.302, "formation_energy_eV_per_atom": -0.468, "structure_is_from": "the Materials Project"}, {"formula": "PdCu3", "space_group": "P4/mmm", "share_of_atoms": 0.1, "formation_energy_eV_per_atom": -0.102, "structure_is_from": "the Materials Project"}], "energy_above_that_mixture_meV_per_atom": -26}, "structure": {"cell": {"a": 4.231, "b": 6, "c": 12.656}, "sites": [["Pd", "4g", 0, 0.2578, 0], ["Pd", "8l", 0, 0.2447, 0.3373], ["Cu", "2b", 0, 0.5, 0.5], ["Cu", "4i", 0, 0, 0.1669], ["Cu", "4j", 0.5, 0, 0.3241], ["Ge", "2c", 0.5, 0.5, 0]], "relaxed_in": "r²SCAN", "before_relaxation": {"source": "a calculated one from the Alexandria database", "space_group": "Immm", "cell": {"a": 4.283, "b": 6.076, "c": 12.809}, "sites": [["Pd", "4g", 0, 0.2585, 0], ["Pd", "8l", 0, 0.2442, 0.3375], ["Cu", "2b", 0, 0.5, 0.5], ["Cu", "4i", 0, 0, 0.1667], ["Cu", "4j", 0.5, 0, 0.3239], ["Ge", "2c", 0.5, 0.5, 0]]}}, "notes_on_the_results": {"notes": ["Another structure of this formula, one from OQMD in space group Cmmm, lies 1 meV per atom above the crystal, which counts as a tie, and has nearly the same volume.", "No lower state came from starting with parallel spins."]}, "run_times": {"relaxation_and_ground_state": ["The learned potential PET-MAD, first guess at the structure, which DFT may not use (12 atoms): 13 s on 4 vCPUs (AMD EPYC).", "r²SCAN single point, 5 runs (12 atoms): from 12 s (192 k-points, light settings) to 41 s (540 k-points) on 4 vCPUs (Intel Xeon), summing to 1.9 min.", "r²SCAN relaxation (12 atoms, 243 k-points, 5 steps): 10 s on 16 vCPUs (Intel Xeon).", "r²SCAN single point with band energies (12 atoms, 320 k-points, bands at 233 k-points): 28 s on 16 vCPUs (Intel Xeon).", "Together these used 19 vCPU-minutes."]}}